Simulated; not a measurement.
{"formula": "AgAsSe2", "space_group": "R-3m", "property": "relaxed structure and ground state", "method": {"name": "SCAN", "program": "VASP 6.6.1", "in_general": "The crystal is relaxed with density functional theory in VASP, a plane-wave PAW code, using SCAN, a meta-GGA functional, with spin. DFT starts from a learned potential's guess (PET-MAD or PET-OMat) where that lies near the starting structure, and from the starting structure too where the guess goes far. A few collinear magnetic orders are tried wherever a moment survives, and the relaxation keeps the starting symmetry unless such an order lowers it. All this is at 0 K, for perfectly ordered crystals, without zero-point energy, spin–orbit coupling, a Hubbard U or long-range dispersion forces. VASP gives the energies, forces and stresses, and our own optimiser moves the atoms and the cell, with the stress corrected for the finite cutoff."}, "values": {"volume_Å3_per_atom": 21.24, "density_g_per_cm3": 6.66, "formation_energy_eV_per_atom": -0.089, "band_gap_eV": 0.08, "least_direct_gap_eV": 0.94, "magnetic_order": "none"}, "structure": {"cell": {"a": 3.885, "c": 19.506}, "sites": [["Ag", "3a", 0, 0, 0], ["As", "3b", 0, 0, 0.5], ["Se", "6c", 0, 0, 0.2458]], "relaxed_in": "SCAN", "starting_structure": "a measured one from the Crystallography Open Database", "before_relaxation": {"space_group": "R-3m", "cell": {"a": 3.915, "c": 20.376}, "sites": [["Ag", "3a", 0, 0, 0], ["As", "3b", 0, 0, 0.5], ["Se", "6c", 0, 0, 0.24]]}}, "measured": ["Measured at an unlisted temperature: a = 3.915 Å and c = 20.376 Å (Izvestiya Vysshikh Uchebnykh Zavedenii, Khimiya i Khimicheskaya Tekhnologiya 28, 7, 1985; COD 1509200). The relaxed volume is 5.7% smaller. In the measured cell, the relaxed fractional coordinates put every atom within 0.12 Å of its measured place."], "notes_on_the_results": {"notes": ["Relaxed AgAsSe₂: space group R-3m, 4 atoms in the primitive cell, 21.24 Å³ per atom, 6.66 g/cm³", "Neighbours: Ag has 6 Se at 2.82 Å [AgSe₆ octahedron]. As has 6 Se at 2.72 Å [AsSe₆ octahedron]. Se has 3 As at 2.72 Å and 3 Ag at 2.82 Å. The shortest Ag–Ag distance is 3.88 Å.", "Formation energy: −0.089 eV per atom, from fcc Ag (space group Fm-3m), grey As (space group R-3m) and trigonal Se (space group P3_121).", "Magnetism: no moments. No lower state came from starting with parallel spins.", "Band gap (SCAN): 0.08 eV, indirect, from a point near k = (0.21, 0.21, 0) to the zone-boundary point k = (0, 0, 1.5). The least direct gap is 0.94 eV, at a point near k = (0, 0.18, 0.17). Here k is in the reciprocal axes of the conventional cell."]}, "run_times": {"this_calculation": ["VASP, SCAN single point, 4 runs (4 atoms): from 62 s (256 k-points, light settings) to 1.7 min (256 k-points, spin-polarised, light settings) on 4 vCPUs (AMD EPYC), summing to 4.9 min.", "The learned potential PET-OMat, finite-difference Hessian to precondition DFT's relaxation, 2 runs (4 atoms): 12 s each on 4 vCPUs (AMD EPYC).", "VASP, SCAN relaxation (4 atoms, 108 k-points, 3 steps): 1.9 min on 4 vCPUs (AMD EPYC).", "VASP, SCAN relaxation (4 atoms, 1,372 k-points, 3 steps): 4.3 min on 16 vCPUs (AMD EPYC).", "VASP, SCAN single point with band energies (4 atoms, 256 k-points, bands at 281 k-points): 7.5 min on 4 vCPUs (AMD EPYC).", "Together these used 2.1 vCPU-hours."]}}